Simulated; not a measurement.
{"formula": "La6Zn5Bi", "space_group": "Cmmm", "property": "orbital make-up of the electronic states", "method": {"name": "r²SCAN, with Löwdin's projections of the states", "program": "our DFT code", "known_error": "In our tests on 61 crystals, our DFT code and VASP agreed within 0.05 eV on a centre and 1 point on a share nine times in ten, but another choice of orbitals often changes a share by 10 to 60% of itself, and typically moves a centre by 0.1 eV, or by 0.3 for an early metal's d and 0.7 for a metal's p."}, "notes": ["Our DFT code projects the states on free atoms' orbitals, made orthogonal by Löwdin's method, and our own script averages over energy, so counts and shares are approximate.", "A shell's centre is the mean energy of the middle 80% of its filled states, over all its element's atoms, and its marks are the means around their 10% and 90% points. Its count includes its share of the bonds, so a formally empty shell has one too.", "In our tests against measurement (in arXiv:1505.05245 and arXiv:2007.11150), r²SCAN put the d states of Zn and Cd 1.6 to 3.2 eV too high.", "Energies are from the Fermi level, and states are counted down to −12 eV, or −17 for La 5d, Zn 3d, Bi 6s and Bi 6p. A shell may have gaps between its marks, so its centre is a mean and needn't be a level. Weight in a distant band can pull a mark far out, and the centre too.", "Densities of states are of both spins, and are converged to about 5%, except beside narrow peaks and in dips. Those at the Fermi level are averaged over about 0.1 eV, so beside a steep edge they take in its tail.", "The rest of the states lies in shells that aren't named, such as most elements' outer s, or in no orbital, as between the atoms. Most metals' empty p shells aren't projected on, so their neighbours' counts and shares take in part of that weight.", "The d shell of La is wide enough to take in part of the neighbours' states, so its weight in the filled states and at the Fermi level can be too high.", "The f shell of La is empty in the free atom, so its count is mixed in from other states, and its weight in the filled states and at the Fermi level depends much on the projection.", "These states are calculated without spin–orbit coupling, which would split Bi 6p."], "values": {"filled_shells": {"La 5d": {"electrons_per_atom": 2.6, "centre_eV": -1.56, "lower_mark_eV": -4.4, "upper_mark_eV": -0.2}, "La 4f": {"electrons_per_atom": 0.2, "centre_eV": -1.02, "lower_mark_eV": -3.8, "upper_mark_eV": -0.1}, "Zn 3d": {"electrons_per_atom": 9.9, "centre_eV": -7.09, "lower_mark_eV": -7.2, "upper_mark_eV": -7.0}, "Bi 6s": {"electrons_per_atom": 1.6, "centre_eV": -10.94, "lower_mark_eV": -11.0, "upper_mark_eV": -9.8}, "Bi 6p": {"electrons_per_atom": 3.6, "centre_eV": -2.43, "lower_mark_eV": -3.7, "upper_mark_eV": -1.0}}, "states_at_the_fermi_level_per_eV_per_atom": 0.7, "mean_states_per_eV_per_atom_in_ranges_from_the_fermi_level": {"−1.5 to 0 eV": 0.81, "−0.3 to 0 eV": 1.1, "0 to 0.3 eV": 0.59, "0 to 1.5 eV": 1.06}, "shares_at_the_fermi_level_percent": {"La 5d": 73, "La 4f": 7, "Bi 6p": 2, "Zn 3d": 1, "the rest": 18}, "states_at_the_fermi_level_per_eV_per_atom_of_its_element": {"La 5d": 1.02, "La 4f": 0.092, "Zn 3d": 0.011, "Bi 6s": 0.016, "Bi 6p": 0.16}}, "structure": {"cell": {"a": 5.371, "b": 16.333, "c": 7.594}, "sites": [["La", "4k", 0, 0, 0.2398], ["La", "8n", 0, 0.3291, 0.2346], ["Zn", "2b", 0.5, 0, 0], ["Zn", "4i", 0, 0.1627, 0], ["Zn", "4j", 0, 0.1817, 0.5], ["Bi", "2c", 0.5, 0, 0.5]], "relaxed_in": "r²SCAN", "starting_structure": "a calculated one from the Alexandria database"}, "ground_state": {"method": "r²SCAN", "program": "our DFT code", "energy_above_hull_meV_per_atom": 54, "magnetic_order": "none"}, "notes_on_the_results": {"notes": ["Within 1.5 eV of the Fermi level the density of states, per eV and atom and averaged over about 0.1 eV, is highest (1.75) at +1.05 eV. Within 1.5 eV of the Fermi level it is lowest (0.25) at the lower end of that range."]}, "run_times": {"this_property": ["Our DFT code, r²SCAN single point with density of states (12 atoms, 245 k-points, 1,521-point k-mesh for the density of states): 49 s on 16 vCPUs (AMD EPYC)."]}}